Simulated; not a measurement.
{"formula": "W3MoTe4Se4", "space_group": "P3m1", "property": "Bader charges", "method": {"name": "r²SCAN+rVV10, with Bader's analysis of the density", "program": "our DFT code", "known_error": "In our tests on over 100 crystals, our DFT code's and VASP's mean charges of an element differed by 0.01 e in the median, and by about 0.3 e at most, in perchlorates, where our DFT code's match a calculation with all the electrons."}, "notes": ["Sites are numbered by element in the order of the structure's list, and are given only where an element's atoms differ by 0.05 e or more.", "A Bader charge is not an oxidation state: in a salt it's usually smaller, and in an alloy it also counts how the atoms share the space.", "Our own script averages the atoms' charges, and gives any maximum of the density on a bond between two like atoms of a non-metal or metalloid to those atoms.", "The values leave out spin–orbit coupling.", "The remaining notes are on the crystal's structure and ground state.", "Without spin–orbit coupling, a narrow gap in r²SCAN+rVV10 of a compound of Sb, Te, Hg or Tl can be too wide as well as too narrow.", "With spin–orbit coupling a gap in r²SCAN+rVV10 is usually too narrow, so it needn't be nearer the real one than the gap without."], "structure": {"cell": {"a": 3.412, "c": 27.417}, "sites": [["W", "1a", 0, 0, 0], ["W", "1a", 0, 0, 0.4862], ["W", "1b", "1/3", "2/3", 0.2363], ["Mo", "1b", "1/3", "2/3", 0.75], ["Te", "1a", 0, 0, 0.6828], ["Te", "1a", 0, 0, 0.8173], ["Te", "1b", "1/3", "2/3", 0.4187], ["Te", "1b", "1/3", "2/3", 0.5537], ["Se", "1a", 0, 0, 0.1769], ["Se", "1a", 0, 0, 0.2956], ["Se", "1b", "1/3", "2/3", 0.0593], ["Se", "1b", "1/3", "2/3", 0.9406]], "relaxed_in": "r²SCAN+rVV10", "starting_structure": "a calculated one from the Alexandria database"}, "values": {"mean_charges_e": {"W": 1.03, "Mo": 0.63, "Te": -0.32, "Se": -0.61}, "charges_of_unlike_sites_e": {"W1": 1.2, "W2": 0.69, "W3": 1.2}, "mean_basin_volumes_Å3": {"W": 15.3, "Mo": 15.5, "Te": 28.6, "Se": 25.1}}, "ground_state": {"method": "r²SCAN+rVV10", "program": "our DFT code", "energy_above_hull_meV_per_atom": 42, "magnetic_order": "none"}, "run_times": {"this_property": ["Our DFT code, r²SCAN+rVV10 single point with Bader charges (12 atoms, 144 k-points): 52 s on 4 vCPUs (AMD EPYC)."]}}